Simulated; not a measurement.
{"formula": "Al2P4S13", "space_group": "P-1", "property": "one free layer's structure and bands, and the energy to peel it off the crystal", "method": {"name": "r²SCAN+rVV10, with HSE06 for the gap that is marked so", "program": "dft", "known_error": "In our tests its exfoliation energies lay within the wide scatter of measurements for three crystals and 35% under the one measurement for a fourth, the gaps of 11 monolayers were on average a fifth narrower than tunnelling spectra give on a substrate (which itself narrows them), and the ionisation energies of three dichalcogenides were within 0.15 eV of the usual values on a substrate, so that with the narrow gaps their affinities came out 0.4 to 0.6 eV too large, while wide-gap BN's ionisation energy was 1.5 eV too small. Those tests were all without HSE06."}, "notes": ["Here k is in the reciprocal vectors of the layer's cell.", "The layer's values leave out spin–orbit coupling.", "The shortest contact between the crystal's layers is S–S.", "The layer was relaxed with about 14 Å of vacuum between its images, keeping its symmetry, and wasn't tested for distortions or unstable vibrations. Its cell is converged to about 0.3% by its stress, with any steps made between relaxations in fixed cells.", "The space group and the ground state are the bulk crystal's, as are the sizes of the errors in the later notes, though their warnings about the method hold for the layer too.", "The remaining notes are on the crystal's structure and ground state.", "The gap in r²SCAN+rVV10 is typically 20 to 30% too narrow, by our tests."], "caution": "Some of these results are doubtful; see the notes after them.", "structure": {"free_layer": {"layer_group_in_its_standard_setting": "p112/a", "cell": {"a": 9.716, "b": 16.042, "gamma": 100.99}, "columns": ["element", "x", "y", "height_Å"], "atoms": [["Al", 0.1167, 0.1052, -0.024], ["Al", 0.8833, 0.3948, -0.024], ["Al", 0.1167, 0.6052, 0.024], ["Al", 0.8833, 0.8948, 0.024], ["P", 0.1941, 0.435, -0.618], ["P", 0.8058, 0.065, -0.618], ["P", 0.3281, 0.761, -0.154], ["P", 0.6719, 0.739, -0.154], ["P", 0.3281, 0.261, 0.154], ["P", 0.6719, 0.239, 0.154], ["P", 0.1941, 0.935, 0.618], ["P", 0.8058, 0.565, 0.618], ["S", 0.0437, 0.3538, -1.567], ["S", 0.9563, 0.1462, -1.567], ["S", 0.2627, 0.5478, -1.5], ["S", 0.7373, 0.9522, -1.5], ["S", 0.5, 0.75, -1.414], ["S", 0.3061, 0.1823, -1.409], ["S", 0.6939, 0.3177, -1.409], ["S", 0.1604, 0.7339, -1.337], ["S", 0.8396, 0.7661, -1.337], ["S", 0.104, 0.9628, -1.16], ["S", 0.896, 0.5372, -1.16], ["S", 0.3846, 0.3915, -0.366], ["S", 0.6154, 0.1085, -0.366], ["S", 0.3846, 0.8915, 0.366], ["S", 0.6154, 0.6085, 0.366], ["S", 0.104, 0.4628, 1.16], ["S", 0.896, 0.0372, 1.16], ["S", 0.1604, 0.2339, 1.337], ["S", 0.8396, 0.2661, 1.337], ["S", 0.3061, 0.6823, 1.409], ["S", 0.6939, 0.8177, 1.409], ["S", 0.5, 0.25, 1.414], ["S", 0.2627, 0.0478, 1.5], ["S", 0.7373, 0.4522, 1.5], ["S", 0.0437, 0.8538, 1.567], ["S", 0.9563, 0.6462, 1.567]], "relaxed_in": "r²SCAN+rVV10"}, "bulk_crystal": {"cell": {"a": 9.139, "b": 9.699, "c": 11.618, "alpha": 72.67, "beta": 69.32, "gamma": 69.13}, "sites": [["Al", "2i", 0.0993, 0.0124, 0.108], ["Al", "2i", 0.3987, 0.4882, 0.3917], ["P", "2i", -0.0002, 0.7463, 0.109], ["P", "2i", 0.2627, 0.4284, 0.2231], ["P", "2i", 0.2752, 0.0646, 0.2494], ["P", "2i", 0.3711, 0.7657, 0.4754], ["S", "2i", 0.0222, 0.1743, 0.7432], ["S", "2i", 0.0338, 0.1416, 0.2771], ["S", "2i", 0.0737, 0.5092, 0.1326], ["S", "2i", 0.1578, 0.8466, 0.9592], ["S", "2i", 0.2035, 0.2003, 0.9439], ["S", "2i", 0.1816, 0.3863, 0.41], ["S", "2i", 0.1956, 0.704, 0.4554], ["S", "2i", 0.3494, 0.9983, 0.4166], ["S", "2i", 0.3672, 0.9082, 0.1442], ["S", "2i", 0.3999, 0.2313, 0.1473], ["S", "2i", 0.4149, 0.5558, 0.1675], ["S", "2i", 0.3846, 0.732, 0.6516], ["S", "2i", 0.4131, 0.3709, 0.616]], "relaxed_in": "r²SCAN+rVV10", "starting_structure": "a guess, made by putting other elements into another crystal's structure, and relaxing or resizing it with learned potentials"}}, "values": {"exfoliation_energy_meV_per_Å2": 11.7, "exfoliation_energy_meV_per_atom": 47, "layer_band_gap_eV": 2.75, "layer_gap_is_direct": null, "layer_least_direct_gap_eV": 2.8, "layer_least_direct_gap_at": "a point near k = (0.12, −0.1)", "layer_band_gap_hse06_eV": 3.48, "layer_ionisation_energy_eV": 6.49, "layer_electron_affinity_eV": 3.74, "layer_magnetic_order": "none", "layer_thickness_between_outermost_nuclei_Å": 3.13, "layer_strain_when_freed_percent": {"least": -0.2, "greatest": 0.3}, "layer_spacing_in_the_crystal_Å": 5.77, "shortest_contact_between_layers_Å": 3.44}, "ground_state": {"method": "r²SCAN+rVV10", "program": "dft", "energy_above_hull_meV_per_atom": 0, "magnetic_order": "none"}, "notes_on_the_results": {"notes": ["The layer's gap comes out indirect, with its valence top at Γ and its conduction bottom at k = (0.5, 0), but by under 0.1 eV, too little for the method to settle.", "In HSE06, by the DFT code, at the same positions and without spin–orbit coupling, the layer's gap is 3.48 eV, direct or nearly so. The crystal's gap in HSE06 is 3.40 eV."]}, "run_times": {"this_property": ["r²SCAN+rVV10 single point, 12 runs (38 atoms): from 14 s to 18 s (both of those: 30 k-points) on 16 vCPUs (AMD EPYC), summing to 3.2 min.", "r²SCAN+rVV10 relaxation in a fixed cell, 5 runs (38 atoms, 6 k-points, cell with vacuum): from 26 s to 38 s (both of those: 7 steps) on 16 vCPUs (AMD EPYC), summing to 2.6 min.", "r²SCAN+rVV10 single point with band energies, 3 runs (38 atoms, 6 k-points, cell with vacuum): from 38 s (bands at 20 k-points) to 54 s (bands at 23 k-points) on 16 vCPUs (AMD EPYC), summing to 2.3 min.", "HSE06 single point with band energies, 2 runs (38 atoms, bands at 3 k-points): 38 s (8 k-points) and 62 s (2 k-points, cell with vacuum) on 32 vCPUs (AMD EPYC).", "Together these used 3.1 vCPU-hours."]}}